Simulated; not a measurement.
{"material": "amorphous Si₇₄Zn₂₆ oxide", "family": "silicate glasses and oxynitrides", "design": {"base": "Si", "second": "Zn", "second_percent": 26, "third": null, "third_percent": 0, "fourth": null, "fourth_percent": 0, "nitrogen": 0}, "nominal_atomic_percent": {"O": 63.5, "Si": 27.01, "Zn": 9.49}, "method": "One cell of this glass, which learned potentials quenched from the melt and DFT then relaxed. One cell's values scatter about the glass's. Springs kept the hot anions from pairing. So fast a quench leaves more disorder than a real glass has, and the composition may really crystallise or unmix. VASP then calculated the cells in r²SCAN+rVV10 at one k-point, without spin. A cell counts as relaxed if no force is over 0.15 eV/Å. A learned potential proposes how the ions follow a strain or a field, and directions in which it slides are pinned. That can leave one cell's modulus a fifth too high. The moduli are Voigt's averages, an upper bound. Neighbours are counted within 1.32 times the cation's usual distance to its three nearest anions, and their means are over the cations. The mean bond length averages each kind of bond's median. The formation energy is from the elements' crystals and molecules, whose runs had their own cutoff and k-meshes, with no correction. The electrons' responses are plain r²SCAN's. The spectrum is of independent electrons on a finer mesh, with the empty bands raised by HSE06's shift. Tauc's line is fitted where α is 30,000 to 200,000 per cm, and no gap is given where it ends well below the cells' lowest transitions. The index is at 633 nm, from ε∞ in a finite field, with that spectrum's dispersion.", "check_against_measurements": {"summary": "Against measurements on dense films and bulk glasses of oxides and oxynitrides, this method's mean error, and its root-mean-square error in a change, were: density 1% low and 5% (45 cases); Young's modulus 18% low and 21% (29 cases); index 1% high and 3% (34 cases); dielectric constant κ 3% low and 37% (76 cases); Tauc gap 13% low and 23% (31 cases, and 1 with no value). Over amorphous materials of all sorts, they were 1% high and 2% for 50 bond lengths, and 1% high and 13% for 53 coordination numbers. No formation energy or thermal conductivity was compared.", "properties": {"density": {"bar": "met", "least_change_taken_as_resolved": "12%"}, "Young's modulus": {"bar": "missed, with an error in a change of 21% (23% among films), against a bar of 11% and 64% for predicting no change", "least_change_taken_as_resolved": "26%"}, "refractive index": {"bar": "missed, with an error in a change of 4.1% among films, against a bar of 3.5% and 19% for predicting no change", "least_change_taken_as_resolved": "7%"}, "dielectric constant κ": {"bar": "missed, with an error in a change of 37% (45% among films), against a bar of 15% and 90% for predicting no change", "least_change_taken_as_resolved": "57%"}, "Tauc gap": {"bar": "missed, with an error in a change of 23%, against a bar of 9% and 39% for predicting no change", "least_change_taken_as_resolved": "26%"}, "mean bond length": {"bar": "missed, with an error in a change of 2.7% among films, against a bar of 2% and 22% for predicting no change", "least_change_taken_as_resolved": "4%"}, "mean coordination number": {"bar": "missed, with an error in a change of 13% (15% among films), against a bar of 10% and 69% for predicting no change", "least_change_taken_as_resolved": "17%"}}}, "atoms_in_the_cell": {"O": 63, "Si": 27, "Zn": 9}, "density_g_per_cm3": 2.843, "youngs_modulus_gpa": 53.443, "mean_coordination": 3.917, "mean_bond_length_angstrom": 1.7, "formation_energy_ev_per_atom": -2.677, "static_dielectric_constant": 5.509, "refractive_index": 1.559, "bulk_modulus_gpa": 34.776, "shear_modulus_gpa": 21.483, "electronic_dielectric_constant": 2.396, "hse06_gap_between_levels_at_gamma_ev": 5.059, "failures": [], "structure_from_the_learned_potential": {"cubic_cell_side_angstrom": 11.204, "positions_angstrom": {"O": [[7.197, 3.596, 8.68], [1.343, 6.634, 7.491], [3.687, 4.645, 2.515], [2.602, 3.087, 5.377], [5.705, 2.466, 10.548], [10.639, 8.291, 8.239], [3.795, 0.048, 9.334], [0.942, 8.059, 1.048], [4.473, 7.876, 6.628], [8.18, 4.493, 1.237], [10.959, 1.204, 6.567], [6.479, 8.24, 4.608], [10.101, 8.651, 10.832], [2.44, 0.558, 4.42], [5.173, 5.373, 6.153], [6.424, 9.43, 8.231], [9.141, 4.864, 10.002], [5.502, 1.553, 8.021], [3.714, 5.959, 8.326], [1.328, 3.793, 2.454], [11.035, 4.119, 6.386], [9.648, 9.947, 4.563], [5.838, 8.221, 1.87], [7.749, 1.821, 1.461], [3.549, 8.104, 0.567], [4.197, 8.138, 4.009], [7.554, 0.033, 5.769], [9.526, 0.008, 2.271], [10.182, 2.981, 3.249], [5.873, 8.107, 10.432], [0.974, 2.186, 10.1], [7.003, 10.922, 2.949], [0.445, 1.594, 1.428], [3.401, 0.506, 1.222], [0.674, 10.335, 3.22], [9.173, 10.288, 9.114], [8.905, 5.265, 7.403], [9.079, 2.6, 5.639], [1.962, 7.225, 9.91], [5.061, 10.3, 5.58], [8.24, 7.805, 9.276], [4.785, 1.915, 4.786], [2.844, 3.451, 0.225], [6.186, 6.74, 8.212], [10.536, 6.869, 6.022], [3.248, 0.959, 6.848], [1.662, 4.674, 9.337], [7.87, 10.779, 0.279], [9.264, 5.052, 4.73], [1.028, 8.973, 6.223], [9.96, 8.626, 2.294], [9.88, 1.084, 10.698], [10.005, 6.373, 0.873], [7.641, 1.091, 9.297], [5.79, 5.998, 3.219], [5.118, 5.994, 0.691], [0.913, 10.833, 10.968], [10.603, 3.836, 0.723], [7.634, 3.319, 3.579], [5.836, 3.64, 1.8], [2.08, 5.828, 0.887], [9.694, 2.917, 8.238], [3.271, 2.643, 8.921]], "Si": [[2.171, 6.111, 8.746], [9.972, 5.379, 6.168], [5.16, 5.084, 2.033], [5.119, 7.628, 0.522], [0.31, 7.787, 6.966], [10.533, 7.909, 0.964], [2.144, 7.319, 0.299], [3.279, 1.624, 5.332], [3.865, 1.246, 8.302], [4.893, 6.434, 7.305], [10.314, 10.025, 3.073], [11.181, 3.047, 2.003], [8.711, 4.176, 8.593], [9.555, 8.726, 9.328], [6.494, 2.223, 9.202], [0.247, 1.06, 11.04], [6.666, 8.085, 8.991], [2.457, 4.419, 1.508], [4.93, 8.743, 5.372], [8.642, 0.187, 10.164], [5.599, 7.603, 3.34], [9.473, 4.938, 0.365], [10.343, 2.671, 6.761], [9.055, 3.513, 4.302], [2.16, 3.251, 9.909], [7.402, 3.289, 1.977], [7.997, 0.232, 1.773]], "Zn": [[4.021, 4.165, 5.546], [2.761, 10.828, 10.792], [6.282, 10.93, 7.199], [7.741, 9.725, 4.473], [2.006, 0.364, 2.491], [6.058, 0.618, 4.477], [1.364, 10.384, 5.147], [9.448, 0.272, 5.893], [4.49, 1.749, 0.458]]}}, "structure_relaxed_by_dft": {"cubic_cell_side_angstrom": 11.121, "positions_angstrom": {"O": [[7.158, 3.593, 8.537], [1.342, 6.565, 7.421], [3.643, 4.624, 2.566], [2.529, 3.13, 5.336], [5.664, 2.501, 10.438], [10.579, 8.229, 8.147], [3.788, 0.011, 9.223], [0.937, 8.017, 1.075], [4.413, 7.804, 6.605], [8.08, 4.472, 1.263], [10.93, 1.2, 6.504], [6.435, 8.176, 4.62], [10.043, 8.605, 10.753], [2.419, 0.598, 4.345], [5.172, 5.325, 6.06], [6.399, 9.335, 8.126], [9.046, 4.855, 9.934], [5.452, 1.559, 7.921], [3.699, 5.853, 8.266], [1.272, 3.784, 2.483], [10.979, 4.11, 6.275], [9.585, 9.871, 4.58], [5.847, 8.15, 1.875], [7.674, 1.792, 1.413], [3.537, 8.085, 0.587], [4.164, 8.038, 3.981], [7.486, 0.077, 5.74], [9.43, 11.118, 2.272], [10.052, 2.893, 3.235], [5.839, 8.047, 10.347], [0.961, 2.144, 10.029], [6.907, 10.844, 2.938], [0.461, 1.557, 1.437], [3.429, 0.483, 1.204], [0.673, 10.243, 3.193], [9.102, 10.211, 9.005], [8.882, 5.279, 7.323], [8.995, 2.58, 5.641], [1.977, 7.191, 9.838], [4.982, 10.241, 5.532], [8.202, 7.718, 9.208], [4.732, 1.99, 4.77], [2.81, 3.413, 0.271], [6.16, 6.647, 8.147], [10.497, 6.854, 5.894], [3.175, 0.972, 6.783], [1.614, 4.644, 9.303], [7.781, 10.659, 0.258], [9.164, 5.014, 4.651], [1.094, 8.931, 6.178], [9.847, 8.547, 2.306], [9.807, 1.038, 10.642], [9.926, 6.323, 0.883], [7.582, 1.096, 9.204], [5.799, 5.919, 3.209], [5.06, 5.944, 0.695], [0.95, 10.708, 10.914], [10.492, 3.776, 0.722], [7.511, 3.234, 3.574], [5.736, 3.568, 1.778], [2.074, 5.797, 0.9], [9.684, 2.938, 8.189], [3.249, 2.629, 8.874]], "Si": [[2.162, 6.056, 8.686], [9.92, 5.37, 6.063], [5.11, 5.033, 2.035], [5.101, 7.582, 0.531], [0.346, 7.738, 6.88], [10.448, 7.857, 0.975], [2.136, 7.287, 0.315], [3.205, 1.668, 5.285], [3.822, 1.242, 8.227], [4.866, 6.349, 7.24], [10.227, 9.941, 3.079], [11.072, 2.997, 2.009], [8.669, 4.185, 8.506], [9.504, 8.656, 9.242], [6.447, 2.242, 9.092], [0.261, 1.011, 10.971], [6.634, 7.999, 8.908], [2.416, 4.394, 1.547], [4.866, 8.675, 5.351], [8.564, 0.174, 10.075], [5.588, 7.523, 3.34], [9.378, 4.899, 0.378], [10.311, 2.668, 6.707], [8.938, 3.459, 4.284], [2.134, 3.225, 9.862], [7.309, 3.24, 1.963], [7.906, 0.206, 1.751]], "Zn": [[4.056, 4.111, 5.383], [2.805, 10.68, 10.711], [6.211, 10.875, 7.167], [7.669, 9.673, 4.481], [1.999, 0.342, 2.432], [5.998, 0.668, 4.456], [1.373, 10.343, 5.102], [9.378, 0.283, 5.884], [4.48, 1.775, 0.469]]}}, "run_times": ["melt and quench on the learned potential PET-MAD-S 1.6 (with VASP's single points, to correct its pressure), 6 runs (99 to 101 atoms): 4,960 to 6,015 s each on 4 vCPUs (AMD EPYC).", "r²SCAN+rVV10 relaxation in VASP, 6 runs (99 to 101 atoms): 447 to 1,462 s each on 16 vCPUs (AMD EPYC, Intel Xeon).", "r²SCAN response to a field in VASP, 4 runs (99 to 101 atoms): 1,060 to 5,368 s each on 16 vCPUs (AMD EPYC).", "r²SCAN response to a field in VASP (again, by damped steps, as the Born charges had missed their sum rule), 2 runs (99 to 101 atoms): 1,561 to 2,562 s each on 16 vCPUs (AMD EPYC).", "r²SCAN+rVV10 force constants in VASP, 4 runs (99 to 101 atoms): 741 to 1,392 s each on 16 vCPUs (AMD EPYC).", "r²SCAN+rVV10 elastic constants in VASP, 6 runs (99 to 101 atoms): 1,453 to 2,262 s each on 16 vCPUs (AMD EPYC, Intel Xeon).", "HSE06 levels in VASP, 4 runs (99 to 101 atoms): 126 to 217 s each on 16 vCPUs (AMD EPYC, Intel Xeon).", "r²SCAN optical spectrum in VASP, 4 runs (99 to 101 atoms): 354 to 924 s each on 16 vCPUs (AMD EPYC, Intel Xeon)."]}